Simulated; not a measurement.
{"formula": "ScCu3Si2", "space_group": "Immm", "property": "relaxed structure and formation energy", "method": {"name": "r²SCAN", "program": "dft", "known_error": "On alloys and other crystals with few anions or none in our tests, it missed measured formation enthalpies by 0.05 eV per atom and volumes by 1.5% on average. Its competing phases and elements may have used any of our builds. Put on one zero, their energies agreed within 0.13 meV per atom in nine of ten, but about one magnetic run in fifty ended in another state."}, "notes": ["A learned potential took the relaxation's first steps, and DFT finished it. No distortion of lower symmetry was looked for, except any that an order of spins or orbitals brings, so the crystal may be unstable against one.", "The hull is built from a list of measured and predicted phases of these elements, in the same method. Most of those were relaxed by a learned potential and then loosely by DFT, which in a few left the potential's cell as it was.", "In our tests the cohesive energies of 22 transition metals missed by 0.4 eV per atom on average, and a compound carries its elements' errors in proportion.", "The states at the Fermi level are averaged over about 0.1 eV.", "A label such as Cu1 counts that element's sites, in the structure's order.", "The formation energy is relative to hcp Sc (ferromagnetic in r²SCAN, unlike the real metal; the moments lower that metal by about 40 meV per Sc atom), fcc Cu and diamond Si.", "Our list of phases has no other structure of this formula, so none was compared."], "structure": {"cell": {"a": 3.954, "b": 7.013, "c": 12.179}, "sites": [["Sc", "4i", 0, 0, 0.1338], ["Cu", "4g", 0, 0.3324, 0], ["Cu", "8l", 0, 0.2032, 0.3216], ["Si", "4h", 0, 0.3351, 0.5], ["Si", "4j", 0.5, 0, 0.3144]], "relaxed_in": "r²SCAN", "before_relaxation": {"source": "a calculated one from the Alexandria database", "space_group": "Immm", "cell": {"a": 3.968, "b": 7.102, "c": 12.265}, "sites": [["Sc", "4i", 0, 0, 0.1336], ["Cu", "4g", 0, 0.3325, 0], ["Cu", "8l", 0, 0.2038, 0.3221], ["Si", "4h", 0, 0.3368, 0.5], ["Si", "4j", 0.5, 0, 0.314]]}}, "values": {"formation_energy_eV_per_atom": -0.363, "energy_above_hull_meV_per_atom": 78, "cohesive_energy_eV_per_atom": 4.54, "band_gap_eV": 0.0, "states_at_fermi_level_per_eV_per_atom": 0.28, "unenhanced_sommerfeld_coefficient_mJ_per_K2_per_mol_of_atoms": 0.65, "density_g_per_cm3": 5.74, "volume_Å3_per_atom": 14.07, "magnetic_order": "none", "dimensions_of_bonding": 3, "is_polar": false, "nearest_neighbours_Å": {"Cu–Si": 2.3, "Sc–Cu": 2.69}, "neighbours": {"Sc": "8 Cu (2 at 2.69, 2 at 2.84 and 4 at 2.92 Å), 6 Si (4 at 2.81 and 2 at 2.96 Å) and 1 Sc at 3.26 Å", "Cu1": "4 Si (2 at 2.30 and 2 at 2.55 Å), 5 Cu (1 at 2.35 and 4 at 2.95 Å) and 2 Sc at 2.84 Å", "Cu2": "4 Si (1 at 2.36, 2 at 2.44 and 1 at 2.66 Å), 3 Sc (1 at 2.69 and 2 at 2.92 Å) and 5 Cu (2 at 2.72, 1 at 2.85 and 2 at 2.95 Å)", "Si1": "4 Cu (2 at 2.30 and 2 at 2.36 Å), 1 Si at 2.31 Å and 4 Sc at 2.81 Å", "Si2": "8 Cu (4 at 2.44, 2 at 2.55 and 2 at 2.66 Å) and 2 Sc at 2.96 Å"}, "lowest_mixture_of_other_formulas": [{"formula": "ScCu2Si2", "space_group": "I4/mmm", "share_of_atoms": 0.417, "formation_energy_eV_per_atom": -0.527, "structure_is_from": "the Materials Project"}, {"formula": "Sc3Cu4Si4", "space_group": "Immm", "share_of_atoms": 0.306, "formation_energy_eV_per_atom": -0.652, "structure_is_from": "the Materials Project"}, {"formula": "Cu4Si", "space_group": "P2_13", "share_of_atoms": 0.278, "formation_energy_eV_per_atom": -0.081, "structure_is_from": "our own calculations"}], "energy_above_that_mixture_meV_per_atom": 78}, "notes_on_the_results": {"notes": ["No lower state came from starting with parallel or opposed spins.", "Its electrons could fill whole bands, but these overlap the next by at least 1.73 eV."]}, "run_times": {"relaxation_and_ground_state": ["The learned potential PET-MAD, first guess at the structure, which DFT may not use (12 atoms): 10 s on 4 vCPUs (AMD EPYC).", "r²SCAN single point, 6 runs (12 atoms): from 11 s (48 k-points, spin-polarised) to 27 s (192 k-points, spin-polarised, light settings) on 4 vCPUs (AMD EPYC), summing to 1.7 min.", "r²SCAN single point, 5 runs: from 7 s (12 atoms, 540 k-points) to 21 s (24 atoms, 96 k-points, spin-polarised, light settings) on 16 vCPUs (AMD EPYC), summing to 75 s.", "r²SCAN relaxation (12 atoms, 240 k-points, 5 steps): 9 s on 16 vCPUs (AMD EPYC).", "r²SCAN single point with band energies (12 atoms, 300 k-points, bands at 233 k-points): 12 s on 16 vCPUs (AMD EPYC).", "Together these used 33 vCPU-minutes."]}}